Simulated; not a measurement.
{"subject": "Diffusion of Na along the coincidence interface of Cu(111) with bcc Ta(110)", "series": ["Solutes and the host's own atoms diffusing along the coincidence interface of Cu(111) with bcc Ta(110), in which the moving element changes", "Diffusion of Na along interfaces of Cu (fcc), in which the liner or cap changes"], "method": "Plane-wave PAW r²SCAN, at a cutoff of 450 eV, with no spin–orbit coupling, zero-point energy, tunnelling or entropy. The periodic cell has 138 sites and one defect, 8.8 Å from its images. Its size is fixed, as are the atoms at its second interface, 14.7 Å away through the Cu and 9.3 Å on the other side. The perfect crystal's cell has 108 sites, and meshes that are about as dense. A learned potential proposed the defect's forms and the hops between them, some of several atoms at once, from 4.5 Å into the Cu, where heights are negative, to 1.0 Å beyond the interface. The guest wasn't tried on the sites of the Ta or inside that, where it may lie lower. An optimiser of ours then relaxed on r²SCAN's forces the forms that might be lowest, and the forms and saddles of the lowest routes, aiming at 0.03 eV/Å, on 5 k-points and with a Gaussian smearing of 0.25 eV. Those runs had no spin. It passed by those of the host's hops that the potential, corrected by the case's DFT results, put about 0.3 eV or more under their route's top. Hops in which atoms pass from site to site in a ring round the cell were left out. Each relaxed hop was traced from end to end, in steps that move no atom by more than about 1 Å, so a short one may have no points but its ends and its top. No frequencies were calculated. Each energy is a single point on 31 k-points, with a search for lower electronic states, extrapolated from a smearing of 0.15 eV. There the program solves a few k-points and interpolates to the rest, and the search's trials take a coarser mesh. The other methods are such single points on r²SCAN's deciding structures, on 31 k-points, scaled to their own volume of Cu: PBEsol (360 eV, lengths × 0.9964) and RPBE (360 eV, lengths × 1.0269). Lengths, charges and moments are r²SCAN's. A route is a chain of hops that carries Na on without end, at least partly along the named direction, and its migration barrier is its highest point over that defect's lowest form. A guest and its vacancy or extra atom travel together, within about half the cell's width, so routes on which they part are left out. Each activation energy counts from the lowest state in its own cell, so where the interface binds the mover it can have a higher one than the crystal and still carry more. An activation energy adds the cost of forming that defect from the lowest state of Na in the same cell, with the host's atoms taken from or given to the perfect crystal.", "known_errors": "In random cases without a gap, a second search, twice as hard and on another potential, changed the easiest direction's value by 0.03 eV on average (2% of the mean value), and by over 0.1 eV in 4 of 32, and the other direction's by 0.02 eV on average (1% of the mean value), and by over 0.1 eV in 3 of 32. In tests, mostly of metals' grain boundaries, a new search in a cell of about twice the area changed the easiest direction's value by 0.15 eV on average (8% of the mean value), and by over 0.1 eV in 7 of 12, and the other direction's by 0.13 eV on average (6% of the mean value), and by over 0.1 eV in 3 of 11. One ordered boundary or interface at 0 K isn't a real one, which is more disordered and has many routes.", "lab_check": "This sort missed its lab check, of activation energies along wires' interfaces. Differences between liners or caps were off by 0.39 eV, or 128% of their measured size. Real liners and caps are often amorphous, and ours are crystals.", "clean_interface": {"method": "r²SCAN", "surface_cells_of_wire_and_partner": [14, 10], "angle_between_their_shortest_lattice_vectors_deg": 10.2, "wire_strain_percent": 0, "partner_principal_strains_percent": [3.1, -2.7], "wire_thickness_A": 14.7, "partner_thickness_A": 9.2, "wire_atoms_in_a_full_layer": 14, "wire_atoms_added_at_the_interface": 0, "wires_outer_layers": [{"atoms": 14, "spacing_from_the_partners_first_layer_A": 2.31}], "pairs_across_the_interface": {"Cu-Ta": {"shortest_A": 2.53, "within_3.62_A": {"pairs_per_nm2": 58.1, "mean_A": 2.99}}}, "work_of_separation_J_m2": 3.49, "work_of_parting_one_layer_within_the_wire_J_m2": 3.08, "found_by": "learned potentials' searches over translations and the number of the wire's atoms, with the lowest forms relaxed in r²SCAN. The orientation and termination were chosen, and the interface was kept sharp."}, "in_the_perfect_crystal": [{"defect": "Na on a site", "searched": {"PET-MAD": {"starts": 5, "forms": 1}, "r²SCAN": {"forms": 1}}, "forms": [{"form": "A", "Na": {"neighbours_A": {"Cu": [2.61, 2.61, 2.61, 2.61, 2.61, 2.61, 2.61, 2.61, 2.61, 2.61, 2.61, 2.61]}, "next_atom_beyond_those_A": 3.55, "Voronoi_volume_A3": 12.5, "from_the_nearest_Cu_site_A": 0.0, "Bader_charge_e": 0.74}, "over_the_lowest_form_eV": {"r²SCAN": 0.0}}], "lowest_form_over_the_lowest_state_of_Na_here_eV": {"r²SCAN": 0.0, "PBEsol": 0.0, "RPBE": 0.0}}, {"defect": "Na in place of Cu, with one Cu vacancy", "searched": {"PET-MAD": {"starts": 20, "forms": 6, "paths": 8}, "r²SCAN": {"forms": 2, "paths": 2}}, "forms": [{"form": "A", "Na": {"neighbours_A": {"Cu": [2.51, 2.51, 2.52, 2.52, 2.63, 2.63, 2.79, 2.79, 2.8, 2.8, 2.95, 3.2, 3.21]}, "next_atom_beyond_those_A": 3.61, "Voronoi_volume_A3": 14.6, "from_the_nearest_Cu_site_A": 0.47, "Bader_charge_e": 0.75}, "emptiest_Cu_site_before_it_was_emptied": {"neighbours_A": {"Cu": [2.53, 2.53, 2.53, 2.53, 2.53, 2.53, 2.53, 2.53, 2.53, 2.53, 2.53, 2.53]}, "next_atom_beyond_those_A": 3.58, "Voronoi_volume_A3": 11.4}, "nearest_atom_to_that_site_now_A": 2.06, "Na_to_that_A": 2.06, "over_the_lowest_form_eV": {"r²SCAN": 0.0}}, {"form": "B", "Na": {"neighbours_A": {"Cu": [2.6, 2.6, 2.6, 2.6, 2.6, 2.61, 2.61, 2.61, 2.62, 2.62, 2.62, 2.62]}, "next_atom_beyond_those_A": 3.54, "Voronoi_volume_A3": 12.6, "from_the_nearest_Cu_site_A": 0.02, "Bader_charge_e": 0.74}, "emptiest_Cu_site_before_it_was_emptied": {"neighbours_A": {"Cu": [2.53, 2.53, 2.53, 2.53, 2.53, 2.53, 2.53, 2.53, 2.53, 2.53, 2.53, 2.53]}, "next_atom_beyond_those_A": 3.58, "Voronoi_volume_A3": 11.4}, "nearest_atom_to_that_site_now_A": 2.43, "Na_to_that_A": 4.36, "over_the_lowest_form_eV": {"r²SCAN": 0.34}}], "lowest_form_over_the_lowest_state_of_Na_here_eV": {"r²SCAN": 0.81, "PBEsol": 0.9, "RPBE": 0.67}, "main_hops": [{"hop": 1, "between_forms": ["A", "A"], "atoms_that_move_A": [["Na", 1.6]], "Na_at_the_top": {"neighbours_A": {"Cu": [2.44, 2.44, 2.45, 2.45, 2.82, 2.82, 2.82, 2.82]}, "next_atom_beyond_those_A": 3.3, "Voronoi_volume_A3": 15.6, "Bader_charge_e": 0.76}, "top_over_its_two_ends_eV": {"r²SCAN": [0.09, 0.09]}, "top_over_the_lowest_form_eV": {"r²SCAN": 0.09}}, {"hop": 2, "between_forms": ["A", "B"], "atoms_that_move_A": [["Cu", 2.41]], "Cu_at_the_top": {"neighbours_A": {"Cu": [2.33, 2.34, 2.34, 2.35]}, "next_atom_beyond_those_A": 2.72, "Voronoi_volume_A3": 14.3, "Bader_charge_e": 0.03}, "top_over_its_two_ends_eV": {"r²SCAN": [0.8, 0.46]}, "top_over_the_lowest_form_eV": {"r²SCAN": 0.8}}], "lowest_route_in_any_direction": {"hops_in_a_repeat": 7, "repeat_A": 2.53, "highest_hop": 2, "migration_barrier_eV": {"r²SCAN": 0.8, "PBEsol": 0.82, "RPBE": 0.69}}}, {"defect": "Na as an interstitial, or on a site beside an interstitial Cu atom", "not_calculated": "The learned potential put this defect's forms, and any routes that it found, over 1 eV above another's."}], "at_the_interface": [{"defect": "Na on a site", "searched": {"PET-MAD": {"starts": 44, "forms": 28}, "r²SCAN": {"forms": 5}}, "forms": [{"form": "A", "Na": {"height_A": -3.01, "neighbours_A": {"Cu": [2.58, 2.59, 2.6, 2.6, 2.63, 2.63, 2.63, 2.7, 2.71, 2.73, 2.73, 2.78]}, "next_atom_beyond_those_A": 3.33, "Voronoi_volume_A3": 13.2, "from_the_nearest_Cu_site_A": 0.12, "Bader_charge_e": 0.74}, "over_the_lowest_form_eV": {"r²SCAN": 0.0}}], "lowest_form_over_the_lowest_state_of_Na_here_eV": {"r²SCAN": 0.0, "PBEsol": 0.0, "RPBE": 0.0}}, {"defect": "Na in place of Cu, with one Cu vacancy", "searched": {"PET-MAD": {"starts": 292, "forms": 223, "paths": 446}, "r²SCAN": {"forms": 24, "paths": 15, "further_tops_looked_at": 6}}, "forms": [{"form": "A", "Na": {"height_A": -2.44, "neighbours_A": {"Cu": [2.65, 2.7, 2.7, 2.73, 2.73, 2.75, 2.76, 2.79, 2.81, 2.84, 3.0, 3.14, 3.15, 3.18, 3.2]}, "next_atom_beyond_those_A": 3.72, "Voronoi_volume_A3": 15.7, "from_the_nearest_Cu_site_A": 0.87, "Bader_charge_e": 0.77}, "emptiest_Cu_site_before_it_was_emptied": {"height_A": -1.41, "neighbours_A": {"Cu": [2.42, 2.44, 2.44, 2.45, 2.47, 2.48, 2.49, 2.5, 2.63], "Ta": [2.54]}, "next_atom_beyond_those_A": 3.35, "Voronoi_volume_A3": 11.9}, "nearest_atom_to_that_site_now_A": 1.33, "Na_to_that_A": 4.06, "host_atoms_well_off_their_sites": 5, "over_the_lowest_form_eV": {"r²SCAN": 0.0}}, {"form": "B", "Na": {"height_A": -2.44, "neighbours_A": {"Cu": [2.7, 2.7, 2.71, 2.73, 2.73, 2.73, 2.75, 2.77, 2.82, 2.83, 2.99, 3.12, 3.17, 3.18, 3.19]}, "next_atom_beyond_those_A": 3.7, "Voronoi_volume_A3": 15.7, "from_the_nearest_Cu_site_A": 0.79, "Bader_charge_e": 0.77}, "emptiest_Cu_site_before_it_was_emptied": {"height_A": -1.41, "neighbours_A": {"Cu": [2.41, 2.42, 2.43, 2.45, 2.46, 2.49, 2.5, 2.53, 2.62], "Ta": [2.53]}, "next_atom_beyond_those_A": 3.44, "Voronoi_volume_A3": 11.8}, "nearest_atom_to_that_site_now_A": 1.41, "Na_to_that_A": 4.28, "host_atoms_well_off_their_sites": 8, "over_the_lowest_form_eV": {"r²SCAN": 0.08}}, {"form": "C", "Na": {"height_A": -2.76, "neighbours_A": {"Cu": [2.53, 2.55, 2.56, 2.59, 2.65, 2.67, 2.77, 2.79, 2.88, 2.94, 2.96, 3.0, 3.04]}, "next_atom_beyond_those_A": 3.63, "Voronoi_volume_A3": 14.7, "from_the_nearest_Cu_site_A": 0.57, "Bader_charge_e": 0.75}, "emptiest_Cu_site_before_it_was_emptied": {"height_A": -1.41, "neighbours_A": {"Cu": [2.41, 2.42, 2.43, 2.45, 2.46, 2.49, 2.5, 2.53, 2.62], "Ta": [2.53]}, "next_atom_beyond_those_A": 3.44, "Voronoi_volume_A3": 11.8}, "nearest_atom_to_that_site_now_A": 1.93, "Na_to_that_A": 1.93, "over_the_lowest_form_eV": {"r²SCAN": 0.08}}, {"form": "D", "Na": {"height_A": -3.16, "neighbours_A": {"Cu": [2.52, 2.54, 2.55, 2.55, 2.7, 2.72, 2.72, 2.76, 2.77, 2.79, 2.91]}, "next_atom_beyond_those_A": 3.24, "Voronoi_volume_A3": 14.8, "from_the_nearest_Cu_site_A": 0.35, "Bader_charge_e": 0.75}, "emptiest_Cu_site_before_it_was_emptied": {"height_A": -3.29, "neighbours_A": {"Cu": [2.49, 2.5, 2.5, 2.51, 2.51, 2.51, 2.53, 2.53, 2.53, 2.55, 2.56, 2.56]}, "next_atom_beyond_those_A": 3.51, "Voronoi_volume_A3": 11.3}, "nearest_atom_to_that_site_now_A": 2.18, "Na_to_that_A": 2.18, "over_the_lowest_form_eV": {"r²SCAN": 0.79}}, {"form": "E", "Na": {"height_A": -3.14, "neighbours_A": {"Cu": [2.58, 2.61, 2.61, 2.61, 2.61, 2.65, 2.66, 2.66, 2.66, 2.68, 2.69, 2.8]}, "next_atom_beyond_those_A": 3.27, "Voronoi_volume_A3": 13.1, "from_the_nearest_Cu_site_A": 0.1, "Bader_charge_e": 0.74}, "emptiest_Cu_site_before_it_was_emptied": {"height_A": -3.34, "neighbours_A": {"Cu": [2.41, 2.47, 2.48, 2.5, 2.51, 2.52, 2.52, 2.54, 2.55, 2.56, 2.6, 2.71]}, "next_atom_beyond_those_A": 3.46, "Voronoi_volume_A3": 11.4}, "nearest_atom_to_that_site_now_A": 2.17, "Na_to_that_A": 4.96, "over_the_lowest_form_eV": {"r²SCAN": 0.87}}, {"form": "F", "Na": {"height_A": -3.23, "neighbours_A": {"Cu": [2.55, 2.55, 2.57, 2.57, 2.62, 2.64, 2.7, 2.7, 2.72, 2.76, 2.84]}, "next_atom_beyond_those_A": 3.32, "Voronoi_volume_A3": 14.3, "from_the_nearest_Cu_site_A": 0.38, "Bader_charge_e": 0.75}, "emptiest_Cu_site_before_it_was_emptied": {"height_A": -3.34, "neighbours_A": {"Cu": [2.41, 2.47, 2.48, 2.5, 2.51, 2.52, 2.52, 2.54, 2.55, 2.56, 2.6, 2.71]}, "next_atom_beyond_those_A": 3.46, "Voronoi_volume_A3": 11.4}, "nearest_atom_to_that_site_now_A": 2.23, "Na_to_that_A": 2.23, "over_the_lowest_form_eV": {"r²SCAN": 0.89}}, {"form": "G", "Na": {"height_A": -3.24, "neighbours_A": {"Cu": [2.54, 2.55, 2.57, 2.57, 2.6, 2.62, 2.69, 2.7, 2.73, 2.74, 2.84]}, "next_atom_beyond_those_A": 3.15, "Voronoi_volume_A3": 14.0, "from_the_nearest_Cu_site_A": 0.51, "Bader_charge_e": 0.74}, "emptiest_Cu_site_before_it_was_emptied": {"height_A": -3.29, "neighbours_A": {"Cu": [2.45, 2.48, 2.51, 2.51, 2.53, 2.53, 2.54, 2.54, 2.54, 2.54, 2.6, 2.64]}, "next_atom_beyond_those_A": 3.49, "Voronoi_volume_A3": 11.5}, "nearest_atom_to_that_site_now_A": 2.1, "Na_to_that_A": 2.1, "over_the_lowest_form_eV": {"r²SCAN": 0.96}}], "lowest_form_over_the_lowest_state_of_Na_here_eV": {"r²SCAN": 0.15, "PBEsol": 0.21, "RPBE": 0.19}, "main_hops": [{"hop": 1, "between_forms": ["F", "G"], "atoms_that_move_A": [["Na", 1.72], ["Cu", 1.04]], "Na_at_the_top": {"height_A": -3.27, "neighbours_A": {"Cu": [2.44, 2.45, 2.46, 2.46]}, "next_atom_beyond_those_A": 2.72, "Voronoi_volume_A3": 15.5, "Bader_charge_e": 0.76}, "top_over_its_two_ends_eV": {"r²SCAN": [0.28, 0.21]}, "top_over_the_lowest_form_eV": {"r²SCAN": 1.17}}, {"hop": 2, "between_forms": ["one that isn't listed", "one that isn't listed"], "atoms_that_move_A": [["Cu", 2.48], ["Cu", 2.08], ["Na", 0.94]], "Na_at_the_top": {"height_A": -3.32, "neighbours_A": {"Cu": [2.51, 2.52, 2.53, 2.57, 2.58, 2.65, 2.66, 2.71, 2.71, 2.71, 2.76, 2.81]}, "next_atom_beyond_those_A": 3.27, "Voronoi_volume_A3": 13.2, "Bader_charge_e": 0.74}, "top_over_the_lowest_form_eV": {"r²SCAN": 1.43}}, {"hop": 3, "between_forms": ["one that isn't listed", "one that isn't listed"], "atoms_that_move_A": [["Cu", 2.63]], "Cu_at_the_top": {"height_A": -2.27, "neighbours_A": {"Cu": [2.26, 2.33, 2.36, 2.52, 2.64], "Na": [2.4]}, "next_atom_beyond_those_A": 2.99, "Voronoi_volume_A3": 14.1, "Bader_charge_e": -0.06}, "top_over_the_lowest_form_eV": {"r²SCAN": 1.44}}, {"hop": 4, "between_forms": ["one that isn't listed", "one that isn't listed"], "atoms_that_move_A": [["Cu", 2.49]], "Cu_at_the_top": {"height_A": -3.24, "neighbours_A": {"Cu": [2.32, 2.37, 2.38, 2.41, 2.49, 2.63, 2.68, 2.77]}, "next_atom_beyond_those_A": 3.05, "Voronoi_volume_A3": 14.0, "Bader_charge_e": 0.0}, "top_over_the_lowest_form_eV": {"r²SCAN": 1.44}}, {"hop": 5, "between_forms": ["D", "E"], "atoms_that_move_A": [["Cu", 2.31]], "Cu_at_the_top": {"height_A": -3.23, "neighbours_A": {"Cu": [2.31, 2.32, 2.34, 2.35]}, "next_atom_beyond_those_A": 2.7, "Voronoi_volume_A3": 14.3, "Bader_charge_e": 0.04}, "top_over_its_two_ends_eV": {"r²SCAN": [0.71, 0.64]}, "top_over_the_lowest_form_eV": {"r²SCAN": 1.5}}], "lowest_route_along_[-101]": {"highest_hop": 5, "migration_barrier_eV": {"r²SCAN": 1.5, "PBEsol": 1.54, "RPBE": 1.26}}, "lowest_route_along_[1-21]": {"highest_hop": 5, "migration_barrier_eV": {"r²SCAN": 1.5, "PBEsol": 1.54, "RPBE": 1.26}}}, {"defect": "Na as an interstitial, or on a site beside an interstitial Cu atom", "not_calculated": "The learned potential put this defect's forms, and any routes that it found, over 1 eV above another's."}], "result": {"in the perfect crystal": {"carried_in_r²SCAN_by": "Na in place of Cu, with one Cu vacancy", "activation_energy_eV": {"r²SCAN": 1.61, "PBEsol": 1.72, "RPBE": 1.37}}, "along [-101]": {"carried_in_r²SCAN_by": "Na in place of Cu, with one Cu vacancy", "activation_energy_eV": {"r²SCAN": 1.65, "PBEsol": 1.75, "RPBE": 1.45}}, "along [1-21]": {"carried_in_r²SCAN_by": "Na in place of Cu, with one Cu vacancy", "activation_energy_eV": {"r²SCAN": 1.65, "PBEsol": 1.75, "RPBE": 1.45}}, "segregation_energy_eV_negative_if_bound": {"r²SCAN": -0.23, "PBEsol": -0.24, "RPBE": -0.33}, "easiest_top_over_the_lowest_state_in_the_perfect_crystal_eV": {"r²SCAN": 1.42, "PBEsol": 1.51, "RPBE": 1.11}, "easiest_direction_less_the_perfect_crystal_eV": {"r²SCAN": 0.04, "PBEsol": 0.03, "RPBE": 0.08}, "agreement": "In RPBE the activation energy is higher along the interface. In r²SCAN and PBEsol the difference is within 0.05 eV of zero. They span 0.05 eV, or 62% of the largest.", "with_the_segregation_energy_counted": {"about": "That difference plus the segregation energy is the change in the activation energy of the flux of Na, while it's dilute and in equilibrium with the perfect crystal. A strongly bound one soon fills its sites, and then gains less.", "easiest_direction_less_the_perfect_crystal_eV": {"r²SCAN": -0.19, "PBEsol": -0.21, "RPBE": -0.25}, "agreement": "The methods agree on the sign. In r²SCAN, PBEsol and RPBE that flux has a lower activation energy along the interface. They span 0.06 eV, or 24% of the largest."}, "log10_rates": {"about": "The common logarithm of (kT/h) exp(−E/kT), per second, with that activation energy as E. The prefactor is assumed, and entropies and correlation are left out, so it may be off by a few powers of ten.", "at_100_C": {"easiest direction": {"r²SCAN": -9.4, "PBEsol": -10.7, "RPBE": -6.7, "spread": 4.0}, "perfect crystal": {"r²SCAN": -8.9, "PBEsol": -10.3, "RPBE": -5.6, "spread": 4.7}}, "at_400_C": {"easiest direction": {"r²SCAN": 0.8, "PBEsol": 0.0, "RPBE": 2.3, "spread": 2.3}, "perfect crystal": {"r²SCAN": 1.1, "PBEsol": 0.3, "RPBE": 2.9, "spread": 2.6}}}}, "structures": {"of": "Na in place of Cu, with one Cu vacancy, at the interface, relaxed in r²SCAN", "cell_A": [[7.5846, 4.379, 0.0], [-2.5282, 8.7579, 0.0], [0.9129, 1.7468, 23.9855]], "interface_at_z_A": 11.99, "symbols": "Ta Ta Ta Ta Ta Ta Ta Ta Ta Ta Cu Cu Cu Cu Cu Cu Cu Cu Cu Cu Cu Cu Cu Cu Ta Ta Ta Ta Ta Ta Ta Ta Ta Ta Ta Ta Ta Ta Ta Ta Ta Ta Ta Ta Ta Ta Ta Ta Ta Ta Ta Ta Ta Ta Cu Cu Cu Cu Cu Cu Cu Cu Cu Cu Cu Cu Cu Cu Cu Cu Cu Cu Cu Cu Cu Cu Cu Cu Cu Cu Cu Cu Cu Cu Cu Cu Cu Cu Cu Cu Cu Cu Cu Cu Cu Cu Cu Cu Cu Cu Cu Cu Cu Cu Cu Cu Cu Cu Cu Cu Cu Cu Cu Cu Cu Cu Cu Cu Cu Cu Cu Cu Cu Cu Cu Cu Cu Cu Cu Cu Cu Cu Cu Cu Cu Cu Na", "lowest_form_A": [[3.62, 4.77, 20.0], [0.04, 10.9, 20.0], [2.33, 9.19, 20.1], [1.36, 6.51, 20.11], [0.34, 3.87, 20.05], [6.9, 5.65, 20.02], [3.34, 11.82, 20.03], [-0.98, 8.27, 20.04], [5.62, 10.02, 20.08], [4.63, 7.39, 20.05], [4.9, 8.84, 22.41], [6.29, 11.15, 22.4], [5.03, 13.2, 22.3], [6.22, 6.82, 22.32], [1.11, 6.77, 22.62], [0.08, 9.01, 22.3], [1.11, 2.26, 22.24], [7.39, 9.02, 22.46], [2.48, 8.84, 22.6], [1.38, 11.19, 22.22], [2.27, 4.45, 22.22], [3.82, 10.99, 22.42], [5.09, 4.63, 22.24], [3.55, 6.62, 22.31], [6.28, 7.84, 13.12], [5.29, 5.16, 13.12], [5.04, 12.21, 13.14], [4.04, 9.59, 13.22], [3.02, 6.94, 13.12], [1.96, 4.34, 13.11], [0.94, 1.71, 13.12], [1.72, 11.3, 13.05], [0.75, 8.73, 13.1], [-0.28, 6.12, 13.15], [0.33, 3.89, 15.43], [6.9, 5.64, 15.42], [-0.91, 8.28, 15.43], [5.66, 10.03, 15.47], [4.63, 7.4, 15.43], [3.62, 4.76, 15.4], [0.09, 10.9, 15.4], [3.36, 11.77, 15.41], [2.36, 9.15, 15.45], [1.36, 6.52, 15.44], [1.97, 4.34, 17.73], [0.96, 1.7, 17.72], [0.71, 8.71, 17.76], [-0.3, 6.08, 17.78], [6.26, 7.83, 17.75], [5.25, 5.21, 17.72], [1.71, 11.34, 17.72], [5.01, 12.22, 17.75], [3.99, 9.6, 17.78], [2.98, 6.97, 17.77], [5.3, 6.42, 0.51], [-1.04, 4.24, 0.59], [5.34, 10.84, 0.46], [6.58, 4.24, 0.4], [1.52, 4.21, 0.51], [0.24, 6.47, 0.6], [-0.99, 8.67, 0.38], [0.24, 2.04, 0.42], [2.8, 6.39, 0.56], [1.52, 8.65, 0.51], [2.8, 2.09, 0.35], [4.07, 8.61, 0.52], [2.79, 10.82, 0.42], [4.05, 4.25, 0.41], [6.58, 5.7, 2.52], [0.25, 3.5, 2.56], [-1.04, 5.71, 2.6], [5.31, 12.29, 2.5], [2.8, 3.52, 2.52], [1.5, 5.7, 2.59], [0.23, 7.92, 2.58], [1.53, 1.34, 2.49], [4.05, 5.69, 2.56], [2.76, 7.9, 2.58], [1.51, 10.11, 2.54], [5.28, 7.88, 2.59], [4.03, 10.09, 2.54], [5.31, 3.52, 2.5], [1.48, 7.17, 4.64], [2.75, 9.36, 4.65], [4.04, 2.78, 4.62], [2.77, 4.97, 4.61], [5.27, 9.35, 4.64], [4.03, 11.54, 4.6], [5.3, 4.97, 4.59], [4.01, 7.16, 4.63], [-1.05, 7.17, 4.63], [0.25, 0.6, 4.57], [6.55, 7.16, 4.6], [0.24, 9.37, 4.64], [1.52, 2.78, 4.6], [0.22, 4.97, 4.62], [2.74, 6.41, 6.68], [3.99, 8.61, 6.72], [2.75, 10.79, 6.73], [4.03, 4.23, 6.67], [6.53, 8.62, 6.67], [5.26, 10.81, 6.71], [6.56, 4.24, 6.64], [5.27, 6.43, 6.65], [0.2, 6.44, 6.67], [-1.05, 8.64, 6.69], [0.22, 2.06, 6.63], [1.48, 8.62, 6.76], [2.76, 2.06, 6.73], [1.48, 4.25, 6.64], [4.05, 5.67, 8.74], [5.3, 7.85, 8.74], [4.06, 10.0, 8.82], [2.82, 12.27, 8.72], [0.24, 3.54, 8.69], [-1.05, 5.65, 8.75], [5.24, 12.28, 8.77], [6.5, 5.73, 8.68], [1.41, 5.74, 8.71], [0.09, 7.88, 8.75], [1.37, 1.38, 8.75], [2.75, 7.76, 8.78], [2.74, 3.64, 8.72], [6.73, 4.59, 10.84], [7.24, 6.86, 10.8], [5.39, 9.06, 10.88], [3.62, 11.06, 11.0], [2.08, 2.85, 10.92], [0.28, 4.8, 10.88], [-1.45, 6.88, 10.83], [6.72, 13.51, 10.94], [2.62, 5.56, 10.8], [0.98, 7.24, 10.9], [4.79, 6.68, 10.93], [3.02, 8.59, 11.03], [1.8, 12.77, 10.83], [1.41, 10.09, 9.55]], "top_of_the_easiest_route_A": [[3.62, 4.77, 20.0], [0.04, 10.9, 20.0], [2.33, 9.19, 20.1], [1.36, 6.51, 20.11], [0.34, 3.87, 20.05], [6.9, 5.65, 20.02], [3.34, 11.82, 20.03], [-0.98, 8.27, 20.04], [5.62, 10.02, 20.08], [4.63, 7.39, 20.05], [4.9, 8.84, 22.41], [6.29, 11.15, 22.4], [5.03, 13.2, 22.3], [6.22, 6.82, 22.32], [1.11, 6.77, 22.62], [0.08, 9.01, 22.3], [1.11, 2.26, 22.24], [7.39, 9.02, 22.46], [2.48, 8.84, 22.6], [1.38, 11.19, 22.22], [2.27, 4.45, 22.22], [3.82, 10.99, 22.42], [5.09, 4.63, 22.24], [3.55, 6.62, 22.31], [6.2, 7.87, 13.18], [5.24, 5.2, 13.07], [5.02, 12.15, 13.15], [3.95, 9.57, 13.2], [2.94, 6.94, 13.21], [1.93, 4.32, 13.16], [0.92, 1.66, 13.19], [1.68, 11.29, 13.0], [0.7, 8.65, 13.17], [-0.3, 6.05, 13.16], [0.31, 3.88, 15.44], [6.87, 5.63, 15.41], [-0.96, 8.25, 15.45], [5.62, 10.01, 15.48], [4.59, 7.38, 15.48], [3.61, 4.75, 15.4], [0.07, 10.88, 15.4], [3.33, 11.76, 15.4], [2.33, 9.14, 15.47], [1.32, 6.5, 15.48], [1.96, 4.33, 17.74], [0.95, 1.7, 17.73], [0.69, 8.7, 17.77], [-0.31, 6.07, 17.8], [6.25, 7.83, 17.76], [5.24, 5.2, 17.72], [1.7, 11.33, 17.72], [4.99, 12.21, 17.75], [3.97, 9.59, 17.8], [2.96, 6.96, 17.79], [5.34, 6.44, 0.5], [-1.0, 4.26, 0.59], [5.37, 10.86, 0.44], [6.61, 4.26, 0.39], [1.55, 4.23, 0.5], [0.27, 6.48, 0.6], [-0.95, 8.69, 0.38], [0.28, 2.06, 0.42], [2.83, 6.4, 0.55], [1.56, 8.67, 0.5], [2.83, 2.11, 0.34], [4.1, 8.62, 0.51], [2.83, 10.83, 0.41], [4.08, 4.26, 0.4], [6.65, 5.73, 2.51], [0.31, 3.53, 2.56], [-0.99, 5.75, 2.58], [5.38, 12.33, 2.49], [2.85, 3.55, 2.51], [1.57, 5.73, 2.56], [0.29, 7.96, 2.57], [1.59, 1.38, 2.48], [4.11, 5.72, 2.54], [2.82, 7.92, 2.55], [1.57, 10.13, 2.51], [5.35, 7.91, 2.59], [4.09, 10.12, 2.51], [5.38, 3.55, 2.48], [1.57, 7.21, 4.62], [2.84, 9.39, 4.58], [4.12, 2.82, 4.58], [2.86, 5.03, 4.57], [5.35, 9.4, 4.61], [4.12, 11.58, 4.56], [5.39, 5.0, 4.55], [4.11, 7.2, 4.62], [-0.96, 7.22, 4.62], [0.34, 0.66, 4.57], [6.65, 7.2, 4.61], [0.32, 9.42, 4.62], [1.6, 2.84, 4.6], [0.32, 5.04, 4.57], [2.87, 6.51, 6.68], [4.12, 8.66, 6.69], [2.86, 10.83, 6.62], [4.11, 4.28, 6.62], [6.69, 8.72, 6.58], [5.38, 10.82, 6.71], [6.68, 4.26, 6.58], [5.4, 6.44, 6.61], [0.32, 6.51, 6.68], [-0.94, 8.68, 6.68], [0.35, 2.18, 6.71], [1.59, 8.67, 6.68], [2.83, 2.16, 6.74], [1.6, 4.38, 6.57], [4.06, 5.66, 8.66], [4.1, 10.1, 8.84], [2.87, 12.27, 8.58], [-0.85, 5.86, 8.79], [5.36, 12.22, 8.77], [6.73, 5.59, 8.62], [1.61, 5.87, 8.76], [0.37, 7.98, 8.78], [1.56, 1.24, 8.76], [2.9, 7.92, 8.85], [1.61, 10.1, 8.69], [1.56, 3.55, 8.76], [5.41, 5.02, 10.54], [6.86, 6.98, 10.92], [5.46, 9.58, 11.03], [3.82, 11.52, 10.91], [1.67, 2.82, 10.99], [0.36, 4.87, 10.79], [-0.93, 7.3, 10.89], [5.32, 13.63, 10.84], [2.96, 5.16, 10.88], [1.5, 7.13, 10.96], [0.27, 9.5, 10.79], [4.32, 7.3, 11.05], [2.68, 9.31, 10.93], [1.41, 11.76, 10.41], [5.71, 7.92, 8.84]]}, "run_times": ["search for forms and paths on the learned potential PET-MAD, 15 runs (107 to 138 atoms): 2 to 2,418 s each on 8 vCPUs (AMD EPYC, Intel Xeon).", "search for forms and paths on the learned potential PET-MAD, 2 runs (137 to 139 atoms): 4,366 to 8,499 s each on 16 vCPUs (AMD EPYC).", "force constants on the learned potential PET-MAD, from which DFT's optimiser starts, 13 runs (137 to 138 atoms): 38 to 362 s each on 8 vCPUs (AMD EPYC, Intel Xeon).", "r²SCAN relaxations of forms, paths and saddles in the DFT code, 15 runs (137 to 138 atoms): 23 to 180 s each on one H100.", "r²SCAN single point, with a search for lower electronic states, in the DFT code, 18 runs (107 to 138 atoms): 35 to 67 s each on one H100.", "PBEsol stresses of the perfect crystal, for its lattice, in the DFT code (1 atoms): 4 s on 16 vCPUs (AMD EPYC).", "PBEsol single point, with a search for lower electronic states, in the DFT code, 4 runs (137 to 138 atoms): 27 to 38 s each on one H100.", "RPBE stresses of the perfect crystal, for its lattice, in the DFT code (1 atoms): 5 s on 16 vCPUs (AMD EPYC).", "RPBE single point, with a search for lower electronic states, in the DFT code, 4 runs (137 to 138 atoms): 31 to 44 s each on one H100.", "r²SCAN single point, with a search for lower electronic states, in the DFT code (138 atoms): 64 s on one H200.", "PBEsol single point, with a search for lower electronic states, in the DFT code (138 atoms): 25 s on one H200.", "RPBE single point, with a search for lower electronic states, in the DFT code (138 atoms): 27 s on one H200.", "r²SCAN relaxations of forms, paths and saddles in the DFT code, 5 runs (107 to 108 atoms): 194 to 372 s each on 8 vCPUs (AMD EPYC 9755).", "PBEsol single point, with a search for lower electronic states, in the DFT code, 4 runs (107 to 108 atoms): 311 to 604 s each on 8 vCPUs (AMD EPYC, AMD EPYC 9755).", "RPBE single point, with a search for lower electronic states, in the DFT code, 4 runs (107 to 108 atoms): 339 to 777 s each on 8 vCPUs (AMD EPYC, AMD EPYC 9755).", "r²SCAN single point, with a search for lower electronic states, in the DFT code (108 atoms): 371 s on 16 vCPUs (AMD EPYC)."]}